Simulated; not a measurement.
{"formula": "CaTiO3", "space_group": "I4/mcm", "property": "electric field gradients and quadrupole couplings", "method": {"name": "r²SCAN", "program": "dft", "known_error": "In our tests on 74 crystals, 83 quadrupole couplings of various elements lay typically 10% from the measured ones, and within 25% four times in five, though small ones can be far off."}, "notes": ["The gradients are for atoms at rest. Vzz is the tensor's principal value of largest size. A coupling is the size of eQVzz/h, for the isotope's tabulated quadrupole moment Q (Stone, IAEA, INDC(NDS)-0833, 2021). A site's number counts its element's sites in the structure's order.", "The remaining notes are on the crystal's structure and ground state.", "The gap in r²SCAN is typically 20 to 30% too narrow, by our tests."], "structure": {"cell": {"a": 5.362, "c": 7.778}, "sites": [["Ca", "4b", 0, 0.5, 0.25], ["Ti", "4c", 0, 0, 0], ["O", "4a", 0, 0, 0.25], ["O", "8h", 0.1914, 0.6914, 0]], "relaxed_in": "r²SCAN", "starting_structure": "a calculated one from the Materials Project"}, "values": {"sites": {"Ca": {"Vzz_1e21_V_per_m2": -3.51, "asymmetry": 0.0, "isotope": "43Ca", "quadrupole_coupling_size_MHz": 3.46, "highest_NQR_line_MHz": 0.742}, "Ti": {"Vzz_1e21_V_per_m2": 0.3, "asymmetry": 0.0, "Vzz_axis": "along c (towards a neighbouring O)", "isotope": "49Ti", "quadrupole_coupling_size_MHz": 1.82, "highest_NQR_line_MHz": 0.39}, "O1": {"Vzz_1e21_V_per_m2": 0.7, "asymmetry": 0.0, "isotope": "17O", "quadrupole_coupling_size_MHz": 0.431, "highest_NQR_line_MHz": 0.129}, "O2": {"Vzz_1e21_V_per_m2": 1.41, "asymmetry": 0.69, "isotope": "17O", "quadrupole_coupling_size_MHz": 0.875, "highest_NQR_line_MHz": 0.244}}}, "measured": ["Measured on CaTiO3 (Pnma): field gradient asymmetry 0.75 (for Ca, by solid-state nuclear magnetic resonance, on a powder).", "Measured on CaTiO3 (Pnma): quadrupole coupling 2.09 MHz (for Ca, for ⁴³Ca, by solid-state nuclear magnetic resonance, on a powder)."], "ground_state": {"method": "r²SCAN", "program": "dft", "energy_above_hull_meV_per_atom": 18, "magnetic_order": "none"}, "notes_on_the_results": {"notes": ["The remaining notes are on the crystal's structure and ground state.", "The crystal lies 18 meV per atom above another structure of this formula, a measured one (COD 1567488) in space group Pnma."]}, "run_times": {"this_property": ["r²SCAN single point with electric field gradients (10 atoms, 7×7×7 k-mesh): 6 s on 4 vCPUs (AMD EPYC)."]}}